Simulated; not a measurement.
{"formula": "Mg12ZnIn3", "space_group": "P4/mmm", "property": "Bader charges", "method": {"name": "r²SCAN, with Bader's analysis of the density", "program": "our DFT code", "known_error": "In our tests on over 100 crystals, our DFT code's and VASP's mean charges of an element differed by 0.01 e in the median, and by about 0.3 e at most, in perchlorates, where our DFT code's match a calculation with all the electrons."}, "notes": ["Sites are numbered by element in the order of the structure's list, and are given only where an element's atoms differ by 0.05 e or more.", "A Bader charge is not an oxidation state: in a salt it's usually smaller, and in an alloy it also counts how the atoms share the space.", "Our own script averages the atoms' charges, and gives any maximum of the density on a bond between two like atoms of a non-metal or metalloid to those atoms.", "Electrons between the atoms, as in an electride, count as an atom's unless the density has a maximum there."], "structure": {"cell": {"a": 4.436, "c": 17.576}, "sites": [["Mg", "1a", 0, 0, 0], ["Mg", "1b", 0, 0, 0.5], ["Mg", "2g", 0, 0, 0.245], ["Mg", "4i", 0, 0.5, 0.1173], ["Mg", "4i", 0, 0.5, 0.3726], ["Zn", "1c", 0.5, 0.5, 0], ["In", "1d", 0.5, 0.5, 0.5], ["In", "2h", 0.5, 0.5, 0.2449]], "relaxed_in": "r²SCAN", "starting_structure": "a calculated one from the Alexandria database"}, "values": {"mean_charges_e": {"Mg": 1.05, "Zn": -2.53, "In": -3.34}, "charges_of_unlike_sites_e": {"Mg1": -0.09, "Mg2": 1.17, "Mg3": 1.16, "Mg4": 1.16, "Mg5": 1.12, "In1": -3.43, "In2": -3.29}, "mean_basin_volumes_Å3": {"Mg": 11.6, "Zn": 41.3, "In": 55.1}}, "ground_state": {"method": "r²SCAN", "program": "our DFT code", "energy_above_hull_meV_per_atom": 15, "magnetic_order": "none"}, "run_times": {"this_property": ["Our DFT code, r²SCAN single point with Bader charges (16 atoms, 676 k-points): 29 s on 16 vCPUs (AMD EPYC)."]}}